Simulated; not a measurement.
{"formula": "Ca3C3Se", "space_group": "P1", "property": "band gap under pressure", "method": {"name": "r²SCAN, from cells of slightly less and more volume with the shape and atoms relaxed, at 0 K", "program": "dft", "known_error": "In our tests of r²SCAN on nine mostly stiff crystals without moments, the gap's dE/d ln V was on average 1.0 eV from the measured one and its dE/dP 7 meV per GPa, though a soft crystal's error per GPa can be many times that."}, "caution": "Some of these results are doubtful; see the notes after them.", "structure": {"cell": {"a": 3.883, "b": 5.517, "c": 6.851, "alpha": 101.23, "beta": 106.39, "gamma": 108.14}, "sites": [["Ca", "1a", 0, 0, 0], ["Ca", "1a", 0.0215, 0.3741, 0.6708], ["Ca", "1a", 0.5132, 0.6645, 0.3814], ["C", "1a", 0.2139, 0.8382, 0.6595], ["C", "1a", 0.2653, 0.0049, 0.5422], ["C", "1a", 0.3083, 0.1619, 0.42], ["Se", "1a", 0.7444, 0.4644, 0.0339]], "relaxed_in": "r²SCAN", "starting_structure": "a calculated one from the Open Quantum Materials Database"}, "values": {"gap_slope_with_pressure_meV_per_GPa": null, "gap_slope_with_log_volume_eV": null, "least_direct_gap_slope_with_log_volume_eV": null, "hydrostatic_bulk_modulus_GPa": 52.7}, "ground_state": {"method": "r²SCAN", "program": "dft", "energy_above_hull_meV_per_atom": 104, "band_gap_eV": 1.01, "magnetic_order": "none"}, "notes_on_the_results": {"notes": ["With 2% less and more volume (steps of 0.02 in ln V), and the shape and atoms relaxed, the pressure changes by +1.22 and −0.88 GPa, which is a bulk modulus of 52.7 GPa. Each 1% of volume changes a by 0.49%, b by −0.22% and c by 0.26%, and the angles too.", "The r²SCAN gap changes by −64 meV when squeezed and by +92 meV when stretched. Those make no single slope. The squeezed side alone gives a dE/d ln V of 3.20 eV and the stretched side 4.61, and neither counts as a result.", "The least direct gap changes by +6 meV when squeezed and by +44 meV when stretched. Those make no single slope. The squeezed side alone gives a dE/d ln V of −0.29 eV and the stretched side 2.18, and neither counts as a result.", "Its elastic constants give a hydrostatic bulk modulus of 49.9 GPa instead, so the modulus and any slopes are rough.", "The remaining notes are on the crystal's structure and ground state.", "Another structure of this formula, one from OQMD in space group P-6m2, lies 10 meV per atom below the crystal.", "At its size, the gap in r²SCAN is typically 20 to 40% too narrow, by our tests, and can be under half the real one."]}, "run_times": {"this_property": ["r²SCAN relaxation in a fixed cell, 9 runs (7 atoms, 336 k-points): from 12 s (3 steps) to 79 s (5 steps) on 16 vCPUs, summing to 5.6 min.", "r²SCAN single point with band energies, 3 runs (7 atoms, 72 k-points): from 29 s (bands at 116 k-points) to 30 s (bands at 115 k-points) on 4 vCPUs (Intel Xeon), summing to 89 s.", "Together these used 96 vCPU-minutes."]}}